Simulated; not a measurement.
{"series": "Mn adatoms at steps of Cu", "what_changes": "the step", "about": "These values are gathered from the members' own records, and the series may have further members that aren't given here. A pair of members is compared in the methods that have both. The methods disagree on it if two put it in opposite orders, each by more than any stated margin, and it's otherwise too close to tell if one is within that margin. Signs are counted likewise. A percentage is null where the mean size is within the margin. Agreement between methods doesn't show that they're right.", "quantities": [{"quantity": "barrier for hopping along the step's foot, in eV", "methods_and_checks": ["Plane-wave PAW in the DFT code. Sites and paths were searched on a learned potential that was corrected to each member's first method, and were converged in every semilocal one, while any hybrid's values are single points. The steps lie only four to six rows apart, and wider terraces weren't tried. That, the slab's thinness and its k-mesh can each move a small value by a large part of itself. A barrier for hopping is the highest saddle on the lowest route that was found from the adatom's lowest site to a copy of it, less that site's energy. Against 5 measured barriers along steps, r²SCAN+rVV10's median error is 35% (0.27 eV), and against 10 measured Ehrlich–Schwoebel barriers it is 0.15 eV (120% of their mean size), with 0.68 eV the worst. PBEsol's are 39% and 136%, and RPBE's 30% and 98%. Always guessing the median measured value would err by 18% and 0.05 eV (44%), so both miss our marks. It was noticed afterwards that one measured descent probably counts from a trap at the step's brink. Counted so, r²SCAN+rVV10's median error falls to 0.10 eV (85%), which still misses. Real steps have kinks, at which descent can be easier."], "members": [{"member": "a B step (with a triangular microfacet) of Cu(111)", "r²SCAN+rVV10": 0.208, "PBEsol": 0.236, "RPBE": 0.2}, {"member": "a close-packed step of Cu(100)", "r²SCAN+rVV10": 0.288, "PBEsol": 0.328, "RPBE": 0.277}, {"member": "an A step (with a square microfacet) of Cu(111)", "r²SCAN+rVV10": 0.237, "PBEsol": 0.279, "RPBE": 0.24}], "agreement": {"margin": 0.02, "all methods": {"on_each_member's_sign": {"agree": 3, "disagree": 0}, "on_each_pair's_order": {"agree": 3, "disagree": 0}}, "PBEsol against r²SCAN+rVV10": {"on_each_member's_sign": {"agree": 3, "disagree": 0}, "on_each_pair's_order": {"agree": 3, "disagree": 0}, "mean_difference": 0.0367, "mean_absolute_difference_as_percent_of_the_mean_size": 15.0, "mean_absolute_difference_in_changes_between_members_as_percent_of_their_mean_size": 17.5}, "RPBE against r²SCAN+rVV10": {"on_each_member's_sign": {"agree": 3, "disagree": 0}, "on_each_pair's_order": {"agree": 3, "disagree": 0}, "mean_difference": -0.00533, "mean_absolute_difference_as_percent_of_the_mean_size": 3.0, "mean_absolute_difference_in_changes_between_members_as_percent_of_their_mean_size": 17.5}}}, {"quantity": "Ehrlich–Schwoebel barrier, by a hop, in eV", "methods_and_checks": ["Plane-wave PAW in the DFT code. Sites and paths were searched on a learned potential that was corrected to each member's first method, and were converged in every semilocal one, while any hybrid's values are single points. The steps lie only four to six rows apart, and wider terraces weren't tried. That, the slab's thinness and its k-mesh can each move a small value by a large part of itself. An Ehrlich–Schwoebel barrier is the descent's saddle less that of the terrace's hop. Against 5 measured barriers along steps, r²SCAN+rVV10's median error is 35% (0.27 eV), and against 10 measured Ehrlich–Schwoebel barriers it is 0.15 eV (120% of their mean size), with 0.68 eV the worst. PBEsol's are 39% and 136%, and RPBE's 30% and 98%. Always guessing the median measured value would err by 18% and 0.05 eV (44%), so both miss our marks. It was noticed afterwards that one measured descent probably counts from a trap at the step's brink. Counted so, r²SCAN+rVV10's median error falls to 0.10 eV (85%), which still misses. Real steps have kinks, at which descent can be easier."], "members": [{"member": "a B step (with a triangular microfacet) of Cu(111)", "r²SCAN+rVV10": 0.52, "PBEsol": 0.558, "RPBE": 0.428}, {"member": "a close-packed step of Cu(100)", "r²SCAN+rVV10": 0.4, "PBEsol": 0.446, "RPBE": 0.326}, {"member": "an A step (with a square microfacet) of Cu(111)", "r²SCAN+rVV10": 0.552, "PBEsol": 0.598, "RPBE": 0.459}], "agreement": {"margin": 0.02, "all methods": {"on_each_member's_sign": {"agree": 3, "disagree": 0}, "on_each_pair's_order": {"agree": 3, "disagree": 0}}, "PBEsol against r²SCAN+rVV10": {"on_each_member's_sign": {"agree": 3, "disagree": 0}, "on_each_pair's_order": {"agree": 3, "disagree": 0}, "mean_difference": 0.0433, "mean_absolute_difference_as_percent_of_the_mean_size": 8.8, "mean_absolute_difference_in_changes_between_members_as_percent_of_their_mean_size": 5.3}, "RPBE against r²SCAN+rVV10": {"on_each_member's_sign": {"agree": 3, "disagree": 0}, "on_each_pair's_order": {"agree": 3, "disagree": 0}, "mean_difference": -0.0863, "mean_absolute_difference_as_percent_of_the_mean_size": 17.6, "mean_absolute_difference_in_changes_between_members_as_percent_of_their_mean_size": 12.5}}}, {"quantity": "Ehrlich–Schwoebel barrier, by exchange, in eV", "methods_and_checks": ["Plane-wave PAW in the DFT code. Sites and paths were searched on a learned potential that was corrected to each member's first method, and were converged in every semilocal one, while any hybrid's values are single points. The steps lie only four to six rows apart, and wider terraces weren't tried. That, the slab's thinness and its k-mesh can each move a small value by a large part of itself. An Ehrlich–Schwoebel barrier is the descent's saddle less that of the terrace's hop. Against 5 measured barriers along steps, r²SCAN+rVV10's median error is 35% (0.27 eV), and against 10 measured Ehrlich–Schwoebel barriers it is 0.15 eV (120% of their mean size), with 0.68 eV the worst. PBEsol's are 39% and 136%, and RPBE's 30% and 98%. Always guessing the median measured value would err by 18% and 0.05 eV (44%), so both miss our marks. It was noticed afterwards that one measured descent probably counts from a trap at the step's brink. Counted so, r²SCAN+rVV10's median error falls to 0.10 eV (85%), which still misses. Real steps have kinks, at which descent can be easier."], "members": [{"member": "a B step (with a triangular microfacet) of Cu(111)", "r²SCAN+rVV10": 0.193, "PBEsol": 0.138, "RPBE": 0.114}, {"member": "a close-packed step of Cu(100)", "r²SCAN+rVV10": 0.259, "PBEsol": 0.131, "RPBE": 0.105}, {"member": "an A step (with a square microfacet) of Cu(111)", "r²SCAN+rVV10": 0.435, "PBEsol": 0.363, "RPBE": 0.29}], "agreement": {"margin": 0.02, "all methods": {"on_each_member's_sign": {"agree": 3, "disagree": 0}, "on_each_pair's_order": {"agree": 2, "disagree": 0, "too_close_to_tell": 1}}, "PBEsol against r²SCAN+rVV10": {"on_each_member's_sign": {"agree": 3, "disagree": 0}, "on_each_pair's_order": {"agree": 2, "disagree": 0, "too_close_to_tell": 1}, "mean_difference": -0.085, "mean_absolute_difference_as_percent_of_the_mean_size": 28.7, "mean_absolute_difference_in_changes_between_members_as_percent_of_their_mean_size": 30.2}, "RPBE against r²SCAN+rVV10": {"on_each_member's_sign": {"agree": 3, "disagree": 0}, "on_each_pair's_order": {"agree": 2, "disagree": 0, "too_close_to_tell": 1}, "mean_difference": -0.126, "mean_absolute_difference_as_percent_of_the_mean_size": 42.6, "mean_absolute_difference_in_changes_between_members_as_percent_of_their_mean_size": 31.0}}}, {"quantity": "energy at the step's foot, from the terrace, in eV", "methods_and_checks": ["Plane-wave PAW in the DFT code. Sites and paths were searched on a learned potential that was corrected to each member's first method, and were converged in every semilocal one, while any hybrid's values are single points. The steps lie only four to six rows apart, and wider terraces weren't tried. That, the slab's thinness and its k-mesh can each move a small value by a large part of itself. It is negative where the step's foot binds the adatom more strongly than the terrace does. It wasn't checked against measurements."], "members": [{"member": "a B step (with a triangular microfacet) of Cu(111)", "r²SCAN+rVV10": -0.699, "PBEsol": -0.757, "RPBE": -0.589}, {"member": "a close-packed step of Cu(100)", "r²SCAN+rVV10": -0.525, "PBEsol": -0.536, "RPBE": -0.43}, {"member": "an A step (with a square microfacet) of Cu(111)", "r²SCAN+rVV10": -0.637, "PBEsol": -0.714, "RPBE": -0.562}], "agreement": {"margin": 0.02, "all methods": {"on_each_member's_sign": {"agree": 3, "disagree": 0}, "on_each_pair's_order": {"agree": 3, "disagree": 0}}, "PBEsol against r²SCAN+rVV10": {"on_each_member's_sign": {"agree": 3, "disagree": 0}, "on_each_pair's_order": {"agree": 3, "disagree": 0}, "mean_difference": -0.0487, "mean_absolute_difference_as_percent_of_the_mean_size": 7.8, "mean_absolute_difference_in_changes_between_members_as_percent_of_their_mean_size": 37.9}, "RPBE against r²SCAN+rVV10": {"on_each_member's_sign": {"agree": 3, "disagree": 0}, "on_each_pair's_order": {"agree": 3, "disagree": 0}, "mean_difference": 0.0933, "mean_absolute_difference_as_percent_of_the_mean_size": 15.0, "mean_absolute_difference_in_changes_between_members_as_percent_of_their_mean_size": 20.1}}}, {"quantity": "adsorption energy at the step's foot, in eV", "methods_and_checks": ["Plane-wave PAW in the DFT code. Sites and paths were searched on a learned potential that was corrected to each member's first method, and were converged in every semilocal one, while any hybrid's values are single points. The steps lie only four to six rows apart, and wider terraces weren't tried. That, the slab's thinness and its k-mesh can each move a small value by a large part of itself. An adsorption energy is from the clean slab and the free atom, and is negative where the atom binds. Against 26 measured adsorption energies of metal atoms, nearly all on metals, r²SCAN+rVV10's median error is 26% (0.53 eV; always guessing the measured median gives 15%), and it binds too strongly in 21. That misses our mark of 10%."], "members": [{"member": "a B step (with a triangular microfacet) of Cu(111)", "r²SCAN+rVV10": -3.407, "PBEsol": -3.641, "RPBE": -2.653}, {"member": "a close-packed step of Cu(100)", "r²SCAN+rVV10": -3.342, "PBEsol": -3.591, "RPBE": -2.601}, {"member": "an A step (with a square microfacet) of Cu(111)", "r²SCAN+rVV10": -3.351, "PBEsol": -3.593, "RPBE": -2.607}], "agreement": {"margin": 0.02, "all methods": {"on_each_member's_sign": {"agree": 3, "disagree": 0}, "on_each_pair's_order": {"agree": 2, "disagree": 0, "too_close_to_tell": 1}}, "PBEsol against r²SCAN+rVV10": {"on_each_member's_sign": {"agree": 3, "disagree": 0}, "on_each_pair's_order": {"agree": 2, "disagree": 0, "too_close_to_tell": 1}, "mean_difference": -0.242, "mean_absolute_difference_as_percent_of_the_mean_size": 7.2, "mean_absolute_difference_in_changes_between_members_as_percent_of_their_mean_size": 23.1}, "RPBE against r²SCAN+rVV10": {"on_each_member's_sign": {"agree": 3, "disagree": 0}, "on_each_pair's_order": {"agree": 2, "disagree": 0, "too_close_to_tell": 1}, "mean_difference": 0.746, "mean_absolute_difference_as_percent_of_the_mean_size": 22.2, "mean_absolute_difference_in_changes_between_members_as_percent_of_their_mean_size": 20.0}}}]}